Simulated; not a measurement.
{"formula": "LaTe", "space_group": "P6_3/mmc", "property": "electric field gradients and quadrupole couplings", "method": {"name": "r²SCAN+rVV10", "program": "dft", "known_error": "In our tests on 74 crystals, none a known magnet or with a U, 83 quadrupole couplings lay typically 10% from the measured ones, but small ones can be far off, and in four salts with nearly degenerate d orbitals Fe's Mössbauer splittings were mostly 1.6 to 3 times too large."}, "notes": ["The gradients are for atoms at rest. Vzz is the tensor's principal value of largest size. A coupling is the size of eQVzz/h, for the isotope's tabulated quadrupole moment Q (Stone, IAEA, INDC(NDS)-0833, 2021).", "Spin–orbit coupling is left out, which can move the gradients at and beside Te. In our tests it moved some heavy elements' by next to nothing, and Bi's in Bi₂Se₃ by over half.", "The gradients are those of the magnetic state, whose order, uneven filling of the orbitals or slight distortion can give a site a gradient or an asymmetry that the structure's symmetry forbids. Where it makes a site's atoms differ, the largest is given. An NQR line leaves out the hyperfine field of that order, which would split it."], "caution": "Some of these results are doubtful; see the notes after them.", "structure": {"cell": {"a": 4.398, "c": 8.098}, "sites": [["La", "2c", "1/3", "2/3", 0.25], ["Te", "2a", 0, 0, 0]], "relaxed_in": "r²SCAN+rVV10", "starting_structure": "a calculated one from the Alexandria database"}, "values": {"sites": {"La": {"Vzz_1e21_V_per_m2": -0.41, "asymmetry": 0.0, "Vzz_axis": "along c", "isotope": "139La", "quadrupole_coupling_size_MHz": 2.04, "highest_NQR_line_MHz": 0.436}, "Te": {"Vzz_1e21_V_per_m2": -0.16, "asymmetry": 0.0}}}, "ground_state": {"method": "r²SCAN+rVV10", "program": "dft", "energy_above_hull_meV_per_atom": 44, "magnetic_order": "antiferromagnetic"}, "notes_on_the_results": {"notes": ["At Te, a coarser mesh of k-points may change the gradient by up to a quarter, or by 0.04 × 10²¹ V/m² where it is small.", "The remaining notes are on the crystal's structure and ground state.", "The crystal lies 44 meV per atom above another structure of this formula, a measured one (COD 4344351) in space group Fm-3m.", "Only some starts reach its moments, and DFT often gives such a metal moments that the real one lacks, so this one's may not be real."]}, "run_times": {"this_property": ["r²SCAN+rVV10 single point with electric field gradients, 2 runs (4 atoms, spin-polarised): 82 s (3,610 k-points) and 2.0 min (9,464 k-points) on 16 vCPUs (Intel Xeon)."]}}